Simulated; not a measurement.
{"formula": "Cu3Zn3Te2O12", "space_group": "I2_13", "property": "magnetic ground state among collinear orders", "method": {"name": "r²SCAN", "program": "dft", "known_error": "On insulators without a U in our tests, it told rightly whether a magnet has a net moment or is an antiferromagnet in 124 of 135, missed measured ordered moments by 0.4 μB on average, and gave an order to 9 of 22 that really have none. Its competing phases and elements may have used any of our builds. Put on one zero, their energies agreed within 0.13 meV per atom in nine of ten, but about one magnetic run in fifty ended in another state."}, "notes": ["The moments are spins alone, and a site's is that within a sphere whose radius is about 0.4 of its atom's shortest bond.", "A label such as O1 counts that element's sites, in the structure's order.", "The values with spin–orbit coupling rest on a further run, with no atom moved and the spins started along c. All the others leave it out."], "caution": "Some of these results are doubtful; see the notes after them.", "structure": {"cell": {"a": 9.592}, "sites": [["Cu", "12b", 0.4686, 0, 0.25], ["Zn", "12b", 0.9653, 0, 0.25], ["Te", "8a", 0.2536, 0.2536, 0.2536], ["O", "24c", 0.1045, 0.3733, 0.8249], ["O", "24c", 0.1091, 0.1319, 0.3291]], "relaxed_in": "r²SCAN", "starting_structure": "a calculated one from the Materials Project"}, "values": {"magnetic_order": "antiferromagnetic", "kind_of_order_is_decided_in_this_method": false, "net_moment_μB_per_formula_unit": 0.0, "site_moments_μB": {"Cu": [0.68, -0.68], "O1": [0.07, -0.07], "O2": [0.05, -0.05]}, "with_spin_orbit": {"sizes_of_spin_moments_μB": {"Cu": 0.68}}, "without_it_on_the_same_k_points": {"sizes_of_spin_moments_μB": {"Cu": 0.68}}, "list_of_orders": [{"order": "the ground state's order (spins opposed in half of the Cu–Cu pairs at 3.62 Å, all at 4.83 Å and all at 6.37 Å)", "energy_meV_per_magnetic_atom": -0.5}, {"order": "spins opposed in 1/6 of the Cu–Cu pairs at 3.62 Å, 1/3 at 4.83 Å and 2/3 at 6.37 Å", "energy_meV_per_magnetic_atom": -0.4}, {"order": "spins opposed in 1/3 of the Cu–Cu pairs at 3.62 Å, 2/3 at 4.83 Å and 1/3 at 6.37 Å", "energy_meV_per_magnetic_atom": -0.1}, {"order": "parallel spins", "energy_meV_per_magnetic_atom": 0}]}, "ground_state": {"method": "r²SCAN", "program": "dft", "energy_above_hull_meV_per_atom": 26}, "notes_on_the_results": {"notes": ["By their coarse meshes of k-points, the list's energies can be several meV off.", "The lowest orders that were compared lie within 1 meV per magnetic atom of each other, so in this method the crystal would order only below about 10 K, if at all, unless other pairs of spins couple more strongly.", "The magnetic order is undecided, since the lowest states are too close to rank with confidence. One of them has a net moment of 3.0 μB per formula unit, and the values are for another. Spins are opposed in half of the Cu–Cu pairs at 3.62 Å and in all at 4.83 Å.", "This is the lowest state found from 13 collinear starts. The list's distances and energies, per Cu, are from rougher runs with fewer k-points, on the structure relaxed from parallel spins. With the full k-points, and relaxed only where that promised a gain, this state lies 0.5 meV per Cu below parallel spins. Relaxing this order promised next to no gain, so its structure is the one to which the parallel start relaxed. The gap depends on the order: in r²SCAN and on the same k-points, another state, with a net moment of 3.0 μB per formula unit, has a gap that is 0.15 eV narrower. The list leaves out further states, from +0.2 up.", "Without a U, the gap in r²SCAN of a compound with moments on an open d shell can be several times too narrow."]}}